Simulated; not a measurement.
{"formula": "Li3CuO2F2", "space_group": "Cmmm", "property": "magnetic ground state among collinear orders", "method": {"name": "r²SCAN", "program": "dft", "known_error": "On insulators without a U in our tests, it told rightly whether a magnet has a net moment or is an antiferromagnet in 124 of 135, missed measured ordered moments by 0.4 μB on average, and gave an order to 9 of 22 that really have none. Its competing phases and elements may have used any of our builds. Put on one zero, their energies agreed within 0.13 meV per atom in nine of ten, but about one magnetic run in fifty ended in another state."}, "notes": ["In our tests on oxides and fluorides of Cu or Ag that is beyond divalent, the gap in r²SCAN was typically 45 to 65% narrower than HSE06's, which may itself be too wide."], "structure": {"cell": {"a": 5.614, "b": 8.971, "c": 2.73}, "sites": [["Li", "2a", 0, 0, 0], ["Li", "4f", 0.25, 0.25, 0.5], ["Cu", "2b", 0.5, 0, 0], ["O", "4h", 0.2824, 0, 0.5], ["F", "4i", 0, 0.223, 0]], "relaxed_in": "r²SCAN", "starting_structure": "a calculated one, made by putting other elements into a structure from the Materials Project or the Crystallography Open Database and relaxing it with the learned potential PET-OMat"}, "values": {"magnetic_order": "none", "kind_of_order_is_decided_in_this_method": true, "net_moment_μB_per_formula_unit": 0.0}, "ground_state": {"method": "r²SCAN", "program": "dft", "energy_above_hull_meV_per_atom": 36}, "notes_on_the_results": {"notes": ["No lower state came from starting with parallel or opposed spins."]}}